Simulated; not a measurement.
{"formula": "CrPSe2S2", "space_group": "C2/m", "property": "Bader charges", "method": {"name": "r²SCAN+rVV10, with Bader's analysis of the density", "program": "our DFT code", "known_error": "In our tests on over 100 crystals, our DFT code's and VASP's mean charges of an element differed by 0.01 e in the median, and by about 0.3 e at most, in perchlorates, where our DFT code's match a calculation with all the electrons."}, "notes": ["Sites are numbered by element in the order of the structure's list, and are given only where an element's atoms differ by 0.05 e or more.", "A Bader charge is not an oxidation state: in a salt it's usually smaller, and in an alloy it also counts how the atoms share the space.", "Our own script averages the atoms' charges, and gives any maximum of the density on a bond between two like atoms of a non-metal or metalloid to those atoms.", "The remaining notes are on the crystal's structure and ground state.", "Without a U, the gap in r²SCAN+rVV10 of a compound with moments on an open d shell can be several times too narrow.", "r²SCAN+rVV10 can choose the wrong magnetic order, or give one to a crystal that really has none."], "values": {"mean_charges_e": {"Cr": 1.3, "P": 1.09, "Se": -0.44, "S": -0.75}, "charges_of_unlike_sites_e": {"Se1": -0.38, "Se2": -0.5}, "mean_basin_volumes_Å3": {"Cr": 10.4, "P": 12.2, "Se": 27.2, "S": 27.2}}, "structure": {"cell": {"a": 11.299, "b": 7.524, "c": 6.19, "beta": 91.71}, "sites": [["Cr", "4g", 0, 0.2436, 0], ["P", "4i", 0.2017, 0, 0.8396], ["Se", "4i", 0.1282, 0, 0.172], ["Se", "4i", 0.3985, 0, 0.7896], ["S", "8j", 0.1352, 0.2276, 0.7098]], "relaxed_in": "r²SCAN+rVV10", "starting_structure": "a calculated one from the Open Quantum Materials Database"}, "ground_state": {"method": "r²SCAN+rVV10", "program": "our DFT code", "energy_above_hull_meV_per_atom": 0, "magnetic_order": "antiferromagnetic"}, "run_times": {"this_property": ["Our DFT code, r²SCAN+rVV10 single point with Bader charges (24 atoms, 80 k-points, spin-polarised): 44 s on 16 vCPUs (AMD EPYC)."]}}